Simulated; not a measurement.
{"step": "CH3C(CH2)NC(CH3)NCCH2* → CH2C(CH2)NC(CH3)NCCH2* + H*", "face": "δ-Ni₂Si(100)", "about": "Part of a network of reactions for the thermal atomic layer deposition of Ni2Si on itself. The slab was cut from the crystal at rev-vdW-DF2's lattice (a = 5.016, b = 3.715, c = 7.040 Å), and is 6.9 Å thick, with its lowest 44% of atoms held and Ni outermost. In rev-vdW-DF2 it had the lowest surface energy, by only 1 to 3%, of 57 endings of 9 low-index faces that aren't polar, each in its smallest cell, at chemical potentials midway between those of the film's equilibria with its two neighbouring solids. In rev-vdW-DF2's tests of this slab with Cl, CO and an adatom, a finer k-mesh than the energies' moved an energy of adsorption by up to 0.007 eV (0.5%), a wider cell (where the site was the same) by 0.009 eV (0.7%), and more held layers by 0.07 eV (5.0%), where the percentages are of those energies' mean size. The film is taken to be this form of the crystal, though it may grow in another, or be amorphous.", "method": "Plane-wave PAW DFT in our DFT code. rev-vdW-DF2 made the structures and vibrations, from starts that learned potentials proposed, and r²SCAN+rVV10, optB88-vdW and RPBE are single points on those structures. optB88-vdW is close kin to rev-vdW-DF2, so their agreement shows little, and RPBE has no dispersion, so it binds large fragments too weakly. A star marks what is adsorbed. Each fragment is alone in its cell on a clean face, where a film that grows is crowded and rough. Energies are electronic, with no zero-point energy unless they say so. The slab is Ni48Si24, with its lowest 32 atoms held, in a cell of 1.05 nm² by 25 Å, with a dipole correction. Its k-mesh is 2×2 shifted for structures and 3×3 for energies, which are extrapolated from a Gaussian smearing of 0.2 eV. Each energy had a search for lower electronic states. rev-vdW-DF2's also tested for a magnet, and the other methods have spin only where it found one. Wavenumbers are with the slab held still, so by the reduced mass the stretch of a bond to one of its atoms is too low, by up to about half where that atom is much the lighter. Reactants and products are each at their lowest found, and apart, from runs that aren't among those timed here. Free molecules and solids were relaxed in rev-vdW-DF2 too, in cells and meshes of their own, and each method has one cutoff for them and the slab. Atoms count as bonded within 1.22 times the sum of their covalent radii plus 0.1 Å, and hollows of different stacking aren't told apart.", "search": "The learned potential PET-MAD began 18 scans and 40 guesses with the bonds half made, and refined the lowest, which it also tried at 24 other places. Another learned potential climbed from 32 copies of the lowest tops. DFT tried 2 of the lowest paths, and a lower one may exist. Moves between sites and conformers are taken to be faster than the step. One calculator jumped between all these structures, which is the likely cause of any warning on its trajectory's energy.", "known_errors": ["Against 15 barriers of small molecules on Ru, Rh, Ir and NiAl, derived from measurements (three are those of functionals that match molecular beams, one of them RPBE), the mean absolute error was 0.41 eV (46% of the mean size) in rev-vdW-DF2, 0.50 (55%) in r²SCAN+rVV10, 0.35 (39%) in optB88-vdW and 0.16 (18%) in RPBE. On average rev-vdW-DF2 put the 7 from the gas 0.56 eV (77%) too low, the 5 splittings on the surface 0.29 eV (31%) too low and the 3 recombinations 0.28 eV (22%) too high. In rev-vdW-DF2, 29 differences between them of over 0.2 eV (0.87 on average) were 58% off, and 86% had the right sign. So rev-vdW-DF2 missed our pass mark (0.2 eV and 25%, with differences under 50% off and 85% right in sign). RPBE met it. Trends between faces are barely tested. No measured case had a halogen, a precursor or a large ligand, or was on Mo or a silicide.", "A random 162 steps were searched again on PET-MAD alone, about three times as hard and from another seed. In rev-vdW-DF2 its top was over 0.1 eV lower (about 14% of a typical barrier) in 24, and that much higher in 11. Only 10 of the lower ones were converged saddles that lead to the products, and those were at most 0.5 eV lower.", "As a test of the program alone, VASP made r²SCAN+rVV10 single points on the same structures for 1099 steps of smaller fragments without spin. Its barriers differed from our DFT code's by a mean 0.004 eV (0.6% of their mean size), and by at most 0.03."], "outcome": "The top is a saddle that was converged on DFT's forces, with a negative curvature along its mode. DFT relaxations from its two sides gave the structures before and after it. Those could stop at 0.05 eV/Å, so either may be a shelf and no true minimum.", "top_above_the_reactants_eV": {"rev-vdW-DF2": 0.72, "r²SCAN+rVV10": 0.72, "optB88-vdW": 0.82, "RPBE": 0.87, "range": "0.15 eV, 19% of their mean size (0.10 eV without RPBE)"}, "top_above_the_free_molecule_eV": {"rev-vdW-DF2": -2.85, "r²SCAN+rVV10": -3.32, "optB88-vdW": -2.61, "RPBE": -0.56, "range": "2.76 eV, 118% of their mean size (0.71 eV without RPBE)", "signs": "agree"}, "reaction_energy_eV": {"rev-vdW-DF2": 0.27, "r²SCAN+rVV10": 0.26, "optB88-vdW": 0.34, "RPBE": 0.39, "range": "0.13 eV, 41% of their mean size (0.08 eV without RPBE)", "signs": "agree"}, "rates": {"about": "By transition-state theory, at kT/h over the highest in free energy of the top and the two sides, with no tunnelling, diffusion or count of equivalent paths. Where two fragments meet, a constant is per site, and is to be multiplied by both coverages. The adsorbate's atoms vibrate harmonically on a rigid slab, with imaginary modes and those under 50 cm⁻¹ raised to that, which understates the entropy of what is loosely bound.", "°C": [200, 300, 400], "forward": {"rev-vdW-DF2_zero_point_change_to_the_top_eV": -0.16, "rev-vdW-DF2_prefactor_over_the_top_at_300_°C_per_s": "2.2e+12", "log10_rate_constant_per_s": {"rev-vdW-DF2": [6.4, 7.5, 8.2], "r²SCAN+rVV10": [6.4, 7.4, 8.2], "optB88-vdW": [5.3, 6.6, 7.5], "RPBE": [4.7, 6.1, 7.1], "range": [1.7, 1.4, 1.1], "range_without_RPBE": [1.1, 0.9, 0.7]}}, "backward": {"rev-vdW-DF2_zero_point_change_to_the_top_eV": -0.01, "rev-vdW-DF2_prefactor_over_the_top_at_300_°C_per_s": "4.2e+12", "log10_rate_constant_per_s": {"rev-vdW-DF2": [7.9, 8.8, 9.4], "r²SCAN+rVV10": [7.8, 8.7, 9.3], "optB88-vdW": [7.6, 8.5, 9.1], "RPBE": [7.6, 8.5, 9.1], "range": [0.3, 0.3, 0.3], "range_without_RPBE": [0.3, 0.3, 0.3]}}, "from_the_gas": {"about": "Of an ideal gas that is trapped at every collision, and then either leaves or takes this step, on 15 sites a nm².", "collisions_per_site_and_s_at_10_Pa": [7300.0, 6600.0, 6100.0], "log10_chance_per_collision": {"rev-vdW-DF2": [0.0, 0.0, 0.0], "r²SCAN+rVV10": [0.0, 0.0, 0.0], "optB88-vdW": [0.0, 0.0, 0.0], "RPBE": [-2.1, -3.3, -4.1], "range": [2.1, 3.3, 4.1], "range_without_RPBE": [0.0, 0.0, 0.0]}}}, "in_rev-vdW-DF2": {"apart": {"CH3C(CH2)NC(CH3)NCCH2*": "C to 1 Ni (×4); N to 1 Si; N to 1 Ni", "CH2C(CH2)NC(CH3)NCCH2*": "C to 1 Ni (×5); N to 1 Si; N to 1 Ni", "H*": "H to 2 Ni"}, "along_the_path": {"before": {"eV_against_the_top_on_the_structures_mesh": -0.72, "parting_C16–H17_Å": 1.1, "bonded": "C to 1 Ni (×4); N to 1 Si; N to 1 Ni"}, "top": {"eV_against_the_top_on_the_structures_mesh": 0.0, "parting_C16–H17_Å": 1.6, "bonded": "C to 1 Ni (×5); N to 1 Si; N to 1 Ni; H to 2 Ni"}, "after": {"eV_against_the_top_on_the_structures_mesh": -0.24, "parting_C16–H17_Å": 2.48, "bonded": "C to 1 Ni (×5); N to 1 Si; N to 1 Ni; H to 2 Ni"}}, "at_the_top": {"bonds_to_the_slab_Å": {"C1–Ni(s)": [2.13], "C4–Ni(s)": [1.91], "N5–Si(s)": [1.87], "N11–Ni(s)": [1.95], "C12–Ni(s)": [2.23], "C13–Ni(s)": [2.02], "C16–Ni(s)": [2.19], "H17–Ni(s)": [1.58, 1.79]}, "own_bonds_Å": {"C1–C4": 1.42, "C4–N5": 1.4, "N5–C6": 1.37, "C6–C7": 1.5, "C6–N11": 1.32, "N11–C12": 1.43, "C12–C13": 1.42, "C12–C16": 1.49}, "bader_charge_e": -1.23, "bader_charges_e": {"C1": -0.17, "C4": 0.19, "N5": -1.4, "C6": 0.99, "C7": 0.03, "N11": -1.12, "C12": 0.27, "C13": -0.12, "C16": -0.13}, "work_function_eV": {"clean": 4.95, "with_it": 3.88}, "d_band_centre_of_the_bonded_atoms_when_clean_eV": -1.43, "largest_move_of_a_slab_atom_Å": 0.6, "wavenumbers_cm-1": "791i 89 136 152 190 206 229 258 265 286 301 324 349 384 429 441 476 495 552 569 630 638 696 736 755 800 814 835 840 919 985 1002 1009 1041 1076 1112 1209 1264 1289 1329 1352 1392 1414 1429 1434 1439 1473 1567 2942 2982 2990 3010 3029 3036 3042 3064 3118", "structure_Å": "C1 0.00 0.00 1.85; H2 -0.85 -0.09 2.53; H3 0.71 0.79 2.12; C4 0.57 -1.15 1.25; N5 -0.05 -2.40 1.16; C6 -1.05 -3.02 1.85; C7 -1.48 -2.54 3.20; H8 -0.63 -2.09 3.72; H9 -1.86 -3.38 3.80; H10 -2.27 -1.78 3.12; N11 -1.54 -4.12 1.29; C12 -2.67 -4.87 1.74; C13 -2.48 -6.22 2.09; H14 -3.29 -6.73 2.62; H15 -1.47 -6.58 2.28; C16 -3.98 -4.18 1.92; H17 -4.03 -3.06 0.77; H18 -3.94 -3.32 2.60; H19 -4.75 -4.88 2.27; Ni(s) -0.54 1.07 0.09; Ni(s) 2.03 -1.17 0.02; Si(s) 0.51 -2.94 -0.55; Ni(s) -1.06 -4.64 -0.52; Ni(s) -2.79 -6.37 0.09; Ni(s) -5.17 -3.92 0.10; Ni(s) -3.71 -2.03 -0.66"}}, "notes": ["No barrier was sought between the gas and its adsorbed state."], "run_times": ["a search for a fragment's poses with the learned potential PET-MAD (91 atoms): 792 s on 16 vCPUs (AMD EPYC).", "a search for a step's saddles with the learned potential PET-MAD (91 atoms): 1,069 s on 16 vCPUs (AMD EPYC).", "rev-vdW-DF2 search for a saddle and its ends in our DFT code, with the learned potential PET-MAD choosing the steps (91 atoms): 618 s on 16 vCPUs (AMD EPYC).", "rev-vdW-DF2 relaxation of a slab in our DFT code (72 atoms): 23 s on 16 vCPUs (AMD EPYC).", "rev-vdW-DF2 single point on a slab in our DFT code, with a search for lower electronic states, 3 runs (72 to 91 atoms): 17 to 401 s each on 16 vCPUs (AMD EPYC).", "r²SCAN+rVV10 single point on a slab in our DFT code, with a search for lower electronic states, 2 runs (72 to 91 atoms): 100 to 153 s each on 16 vCPUs (AMD EPYC).", "optB88-vdW single point on a slab in our DFT code, with a search for lower electronic states, 2 runs (72 to 91 atoms): 37 to 88 s each on 16 vCPUs (AMD EPYC, Intel Xeon).", "RPBE single point on a slab in our DFT code, with a search for lower electronic states, 2 runs (72 to 91 atoms): 30 to 51 s each on 16 vCPUs (AMD EPYC, Intel Xeon).", "searches for saddles and their ends with a learned potential, and not DFT (91 atoms): 16 s on one shared H100.", "rev-vdW-DF2 force constants of an adsorbate by finite differences in our DFT code, 4 runs (91 atoms): 515 to 871 s each on 16 vCPUs (Intel Xeon)."]}